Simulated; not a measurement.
{"formula": "C2H2CdIN3S", "space_group": "Pbcn", "property": "relaxed structure and formation energy", "method": {"name": "r²SCAN+rVV10", "program": "dft", "known_error": "On molecular and organic crystals with hydrogen in our tests, none with a Hubbard U, it put 14 formation energies 0.1 eV per atom below their measured enthalpies, and made volumes 5% too small, on average. Its competing phases and elements may have used any of our builds. Put on one zero, their energies agreed within 0.13 meV per atom in nine of ten, but about one magnetic run in fifty ended in another state."}, "notes": ["The values with spin–orbit coupling rest on a further run, with no atom moved. All the others leave it out.", "The hull is built from a list of measured and predicted phases of these elements, in the same method. Most of those were relaxed by a learned potential and then loosely by DFT, which in a few left the potential's cell as it was.", "The formation energy leaves out zero-point energy, which matters with so much hydrogen, and in our tests those of compounds rich in N–H bonds lay 0.06 to 0.19 eV per atom below their measured enthalpies.", "An organic compound can lie far above the hull and still keep, since its bonds change only over high barriers.", "The groups are judged by their atoms' distances, and leave out bonds to metals.", "A label such as C1 counts that element's sites, in the structure's order.", "Our list of phases has no other structure of this formula, so none was compared.", "The gap in r²SCAN+rVV10 is typically 20 to 30% too narrow, by our tests."], "values": {"formation_energy_eV_per_atom": -0.153, "energy_above_hull_meV_per_atom": 180, "cohesive_energy_eV_per_atom": 4.19, "band_gap_eV": 3.75, "gap_is_direct": true, "least_direct_gap_eV": 3.75, "density_g_per_cm3": 3.46, "volume_Å3_per_atom": 16.28, "magnetic_order": "none", "formation_energy_with_spin_orbit_eV_per_atom": -0.15, "band_gap_with_spin_orbit_eV": 3.68, "least_direct_gap_with_spin_orbit_eV": 3.68, "covalent_groups_of_non_metals_per_formula_unit": {"C2H2N3S": 1}, "dimensions_of_bonding": 2, "is_polar": false, "nearest_neighbours_Å": {"N–H": 1.02, "C–H": 1.08, "C–N": 1.31, "C–S": 1.72, "Cd–N": 2.29, "Cd–I": 2.82}, "neighbours": {"Cd": "2 N at 2.29 and 2.38 Å, 1 S at 2.56 Å and 2 I at 2.82 and 3.01 Å", "C1": "2 N at 1.33 and 1.37 Å (108° apart) and 1 S at 1.72 Å", "C2": "1 H at 1.08 Å and 2 N at 1.31 and 1.35 Å (N–C–N 110°)", "N1": "1 H at 1.02 Å and 2 C at 1.35 and 1.37 Å (C–N–C 107°)", "N2 and N3": "1 C at 1.31 to 1.33 Å, 1 N at 1.37 Å (C–N–N 108°) and 1 Cd at 2.29 to 2.38 Å", "H1": "1 N at 1.02 Å, facing 1 S at 2.42 Å (N–H···S 162°)", "H2": "1 C at 1.08 Å", "S": "1 C at 1.72 Å and 1 Cd at 2.56 Å (C–S–Cd 103°)", "I": "2 Cd at 2.82 and 3.01 Å (98° apart)"}, "shortest_distances_of_other_pairs_Å": {"Cd–C": 3.2}, "lowest_mixture_of_other_formulas": [{"formula": "NH4I", "space_group": "P4/nmm", "share_of_atoms": 0.3, "formation_energy_eV_per_atom": -0.499, "structure_is_from": "the Materials Project"}, {"formula": "N2", "space_group": "P4_2/mnm", "share_of_atoms": 0.25, "formation_energy_eV_per_atom": -0.047, "structure_is_from": "the Materials Project"}, {"formula": "C", "share_of_atoms": 0.2}, {"formula": "CdS", "space_group": "P6_3mc", "share_of_atoms": 0.15, "formation_energy_eV_per_atom": -0.786, "structure_is_from": "the Materials Project"}, {"formula": "CdI2", "space_group": "P6_3mc", "share_of_atoms": 0.075, "formation_energy_eV_per_atom": -0.71, "structure_is_from": "the Materials Project"}, {"formula": "S", "share_of_atoms": 0.025}], "energy_above_that_mixture_meV_per_atom": 180}, "measured": ["Measured at 293 K: a = 11.056 Å, b = 8.260 Å and c = 14.512 Å (Zhang et al., Crystal Growth & Design, 2008; COD 4503645). The relaxed volume is 1.7% smaller. In the measured cell, the relaxed fractional coordinates put every atom but H within 0.07 Å of its measured place, and every H within 0.20 Å. A measured place of H is often rough, above all where it was found with X-rays, which hardly see H and put it too near the atom that it is bonded to.", "Measured: volume 16.57 Å³/atom (293 K, diffraction)."], "structure": {"cell": {"a": 10.973, "b": 8.273, "c": 14.351}, "sites": [["Cd", "8d", 0.1806, 0.1917, 0.172], ["C", "8d", 0.0887, 0.004, 0.8508], ["C", "8d", 0.1219, 0.2626, 0.8382], ["N", "8d", 0.0627, 0.1508, 0.8894], ["N", "8d", 0.161, 0.0282, 0.778], ["N", "8d", 0.1814, 0.1912, 0.7705], ["H", "8d", 0.0144, 0.1693, 0.9496], ["H", "8d", 0.1206, 0.3908, 0.852], ["S", "8d", 0.0399, 0.1829, 0.3868], ["I", "8d", 0.1755, 0.4949, 0.0556]], "relaxed_in": "r²SCAN+rVV10", "before_relaxation": {"source": "a measured one from the Crystallography Open Database", "space_group": "Pbcn", "cell": {"a": 11.056, "b": 8.26, "c": 14.512}, "sites": [["Cd", "8d", 0.1812, 0.1902, 0.1732], ["C", "8d", 0.0879, 0.0052, 0.8506], ["C", "8d", 0.1267, 0.2626, 0.8396], ["N", "8d", 0.0653, 0.1511, 0.8897], ["N", "8d", 0.1599, 0.028, 0.779], ["N", "8d", 0.1833, 0.1893, 0.7731], ["H", "8d", 0.0207, 0.1694, 0.9371], ["H", "8d", 0.1281, 0.3734, 0.8509], ["S", "8d", 0.0362, 0.1817, 0.3859], ["I", "8d", 0.1742, 0.4977, 0.0596]]}}, "notes_on_the_results": {"notes": ["DFT reaches this structure both by itself and after a learned potential has taken the relaxation's first steps. No distortion of lower symmetry was looked for, except any that an order of spins or orbitals brings, so the crystal may be unstable against one.", "Through its 2 N, 1 S and 2 I, Cd shares corners with 2 Cd (Cd–I–Cd 98°). That count leaves out C.", "The strongest bonds, judged by their lengths, form layers, and the shortest contact between those is H–S at 2.42 Å. Between atoms other than H it is N–S at 3.41 Å.", "The formation energy is relative to hcp Cd, graphite, N₂ molecules, H₂ molecules, orthorhombic S₈ and solid I₂.", "The relaxed crystal is itself among the listed phases, and the Materials Project or the COD lists a sample in its space group.", "No moments survive from a start with parallel spins.", "The band gap is direct, at a point near k = (0.39, 0, 0). The conduction bands are as low at Γ, to within 0.01 eV. Here k is in the reciprocal axes of the conventional cell."]}, "run_times": {"relaxation_and_ground_state": ["The learned potential PET-MAD, first guess at the structure, which DFT may not use (80 atoms): 23 s on 4 vCPUs (Intel Xeon).", "r²SCAN+rVV10 single point, 2 runs (80 atoms, spin-polarised): 22 s (12 k-points) and 26 s (8 k-points) on 16 vCPUs.", "r²SCAN+rVV10 single point (80 atoms, 8 k-points): 40 s on 4 vCPUs (Intel Xeon 6975P-C).", "r²SCAN+rVV10 relaxation, 2 runs (80 atoms): 74 s (36 k-points, 2 steps) and 80 s (8 k-points, 10 steps) on 16 vCPUs.", "r²SCAN+rVV10 relaxation (80 atoms, 8 k-points, 7 steps): 7 s on one H100 GPU.", "r²SCAN+rVV10 single point with band energies, 2 runs (80 atoms, 12 k-points): 35 s (bands at 25 k-points) and 65 s (bands at 53 k-points) on 16 vCPUs (AMD EPYC).", "r²SCAN+rVV10 single point with band energies (80 atoms, 12 k-points, bands at 32 k-points): 5 s on one H100 GPU.", "r²SCAN+rVV10+SOC single point with band energies (80 atoms, 8 k-points, bands at 14 k-points): 68 s on 16 vCPUs (AMD EPYC).", "Together these used 1.7 vCPU-hours and 12 s of an H100."]}}